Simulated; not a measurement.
{"formula": "Y2ZrZn", "space_group": "P4/mmm", "property": "a calculation that gave no result", "of": {"calculation": "magnetocrystalline anisotropy", "settings": {"functional": "r2SCAN", "self-consistent": false}}, "method": {"name": "magnetocrystalline anisotropy, for the crystal as relaxed in r²SCAN", "program": "dft"}, "notes": ["The remaining notes are on the crystal's structure and ground state.", "r²SCAN can give a metal moments that are too large, or that the real one lacks, and can choose the wrong order."], "structure": {"cell": {"a": 3.463, "c": 8.43}, "sites": [["Y", "2g", 0, 0, 0.2765], ["Zr", "1c", 0.5, 0.5, 0], ["Zn", "1d", 0.5, 0.5, 0.5]], "relaxed_in": "r²SCAN", "starting_structure": "a calculated one from the Alexandria database"}, "ground_state": {"method": "r²SCAN", "program": "dft", "energy_above_hull_meV_per_atom": 88, "magnetic_order": "antiferromagnetic"}, "notes_on_the_results": {"notes": ["The anisotropy is not settled, since the spins' response to spin–orbit coupling could not be solved."]}, "run_times": {"this_calculation": ["r²SCAN single point with force-theorem magnetic anisotropy, stopped by an error (8 atoms, 216 k-points, spin-polarised): 22 s on 16 vCPUs (AMD EPYC)."]}}